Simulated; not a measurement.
{"formula": "Sr2MnReO6", "space_group": "P2_1/c", "property": "electric field gradients and quadrupole couplings", "method": {"name": "r²SCAN+U (U = 1.7 eV on Mn)", "program": "dft", "known_error": "In our tests on 74 crystals, none a known magnet or with a U, 83 quadrupole couplings lay typically 10% from the measured ones, but small ones can be far off, and in four salts with nearly degenerate d orbitals Fe's Mössbauer splittings were mostly 1.6 to 3 times too large."}, "notes": ["The gradients are for atoms at rest. Vzz is the tensor's principal value of largest size. A coupling is the size of eQVzz/h, for the isotope's tabulated quadrupole moment Q (Stone, IAEA, INDC(NDS)-0833, 2021). A site's number counts its element's sites in the structure's order. The gradients are calculated with harder PAW data than usual, which can change the gradients at elements other than Re by about a tenth.", "Spin–orbit coupling is left out, which can move the gradients at and beside Re. In our tests it moved some heavy elements' by next to nothing, and Bi's in Bi₂Se₃ by over half.", "The gradients are those of the magnetic state, whose order, uneven filling of the orbitals or slight distortion can give a site a gradient or an asymmetry that the structure's symmetry forbids. Where it makes a site's atoms differ, the largest is given. An NQR line leaves out the hyperfine field of that order, which would split it.", "The remaining notes are on the crystal's structure and ground state.", "The magnetic orders were compared without spin–orbit coupling, which is strong on Re, and can change which is lowest.", "r²SCAN+U can choose the wrong magnetic order, or give one to a crystal that really has none."], "caution": "Some of these results are doubtful; see the notes after them.", "values": {"sites": {"Sr": {"Vzz_1e21_V_per_m2": -3.98, "asymmetry": 0.78, "isotope": "87Sr", "quadrupole_coupling_size_MHz": 29.3, "highest_NQR_line_MHz": 4.64}, "Mn": {"Vzz_1e21_V_per_m2": 1.83, "asymmetry": 0.16, "isotope": "55Mn", "quadrupole_coupling_size_MHz": 14.6, "highest_NQR_line_MHz": 4.35}, "Re": {"Vzz_1e21_V_per_m2": 12.8, "asymmetry": 0.34, "Vzz_axis": "at 25° to its shortest bond (to O)", "isotope": "187Re", "quadrupole_coupling_size_MHz": 599, "highest_NQR_line_MHz": 176}, "O1": {"Vzz_1e21_V_per_m2": 3.86, "asymmetry": 0.61, "isotope": "17O", "quadrupole_coupling_size_MHz": 2.39, "highest_NQR_line_MHz": 0.674}, "O2": {"Vzz_1e21_V_per_m2": 3.84, "asymmetry": 0.54, "isotope": "17O", "quadrupole_coupling_size_MHz": 2.38, "highest_NQR_line_MHz": 0.678}, "O3": {"Vzz_1e21_V_per_m2": 1.95, "asymmetry": 0.34, "isotope": "17O", "quadrupole_coupling_size_MHz": 1.21, "highest_NQR_line_MHz": 0.354}}}, "structure": {"cell": {"a": 5.651, "b": 5.638, "c": 9.839, "beta": 125.31}, "sites": [["Sr", "4e", 0.2513, 0.027, 0.748], ["Mn", "2a", 0, 0, 0], ["Re", "2d", 0.5, 0, 0.5], ["O", "4e", 0.205, 0.0076, 0.2622], ["O", "4e", 0.2589, 0.705, 0.0301], ["O", "4e", 0.332, 0.2334, 0.0292]], "relaxed_in": "r²SCAN+U (U = 1.7 eV on Mn)", "starting_structure": "a calculated one from the Open Quantum Materials Database"}, "ground_state": {"method": "r²SCAN+U", "program": "dft", "energy_above_hull_meV_per_atom": 0, "magnetic_order": "ferrimagnetic"}, "notes_on_the_results": {"notes": ["By Löwdin's projections, Re's d orbitals hold 4.66 electrons, and dxy + dx²−y² − (dxz + dyz)/2 − dz² is +0.32, with z along the axis of Vzz. These counts move charge from anions to cations, so they compare only between sites with like neighbours, and to about 0.03 electron. A positive imbalance makes Vzz more positive, but uneven p orbitals, which aren't counted, often outweigh it.", "At Sr, Mn, O1, O2 and O3, a coarser mesh of k-points may change the gradient by up to a quarter, or by 0.04 × 10²¹ V/m² where it is small.", "The remaining notes are on the crystal's structure and ground state.", "The electrons with a U may settle in several states, and this is the lowest that a search found in this cell.", "The crystal comes out as a metal with its U, which suits insulators: a U favours moments, and an order of charges or orbitals that would open a gap can be missed."]}, "run_times": {"this_property": ["r²SCAN+U single point with electric field gradients, 2 runs (20 atoms, spin-polarised, 800 eV cutoff): 2.5 min (350 k-points) and 7.1 min (756 k-points) on 16 vCPUs (AMD EPYC).", "r²SCAN+U single point (20 atoms, 384 k-points, spin-polarised): 81 s on 16 vCPUs (AMD EPYC).", "Together these used 2.9 vCPU-hours."]}}